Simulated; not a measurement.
{"formula": "Pt2InGe", "space_group": "Pmmn", "property": "relaxed structure and formation energy", "method": {"name": "r²SCAN", "program": "our DFT code", "known_error": "On alloys and other crystals with few anions or none in our tests, it missed measured formation enthalpies by 0.05 eV per atom and volumes by 1.5% on average. Its competing phases and elements may have used one too. Put on one zero, their energies agreed within 0.13 meV per atom in nine of ten, but about one magnetic run in fifty ended in another state."}, "notes": ["The values with spin–orbit coupling rest on a further run, with no atom moved. All the others leave it out. In our tests on six compounds, our DFT code and VASP differed by 0.01 eV per atom on average in the coupling's effect on the formation energy.", "The hull is built from a list of measured and predicted phases of these elements, in the same method. Most of those were relaxed by a learned potential and then loosely by DFT, which in a few left the potential's cell as it was.", "In our tests the cohesive energies of 22 transition metals missed by 0.4 eV per atom on average, and a compound carries its elements' errors in proportion.", "The states at the Fermi level are averaged over about 0.1 eV.", "The formation energy is relative to fcc Pt, tetragonal In and diamond Ge."], "caution": "Some of these results are doubtful; see the notes after them.", "structure": {"origin_choice": 2, "cell": {"a": 3.925, "b": 5.475, "c": 6.898}, "sites": [["Pt", "4e", 0.25, 0.0011, 0.2194], ["In", "2a", 0.25, 0.25, 0.5739], ["Ge", "2b", 0.25, 0.75, 0.9094]], "relaxed_in": "r²SCAN", "before_relaxation": {"source": "a calculated one from the Alexandria database", "space_group": "P2_1/m", "cell": {"a": 4.041, "b": 5.518, "c": 6.816, "beta": 93.84}, "sites": [["Pt", "4f", 0.2226, 0.0008, 0.2149], ["In", "2e", 0.2539, 0.25, 0.5788], ["Ge", "2e", 0.7111, 0.25, 0.0984]]}}, "values": {"formation_energy_eV_per_atom": -0.576, "energy_above_hull_meV_per_atom": 1, "cohesive_energy_eV_per_atom": 4.99, "band_gap_eV": 0.0, "states_at_fermi_level_per_eV_per_atom": 0.34, "unenhanced_sommerfeld_coefficient_mJ_per_K2_per_mol_of_atoms": 0.79, "density_g_per_cm3": 12.94, "volume_Å3_per_atom": 18.53, "magnetic_order": "none", "formation_energy_with_spin_orbit_eV_per_atom": -0.544, "band_gap_with_spin_orbit_eV": 0.0, "states_at_fermi_level_with_spin_orbit_per_eV_per_atom": 0.34, "dimensions_of_bonding": 3, "is_polar": false, "nearest_neighbours_Å": {"Pt–Ge": 2.54, "Pt–In": 2.79}, "neighbours": {"Pt": "3 Ge (1 at 2.54 and 2 at 2.55 Å), 2 Pt at 2.73 and 2.75 Å and 3 In (2 at 2.79 and 1 at 2.80 Å)", "In": "6 Pt (4 at 2.79 and 2 at 2.80 Å) and 4 In at 3.52 Å", "Ge": "6 Pt (2 at 2.54 and 4 at 2.55 Å) [distorted trigonal prism]"}, "shortest_distances_of_other_pairs_Å": {"In–Ge": 3.58, "Ge–Ge": 3.59}, "lowest_mixture_of_other_formulas": [{"formula": "Pt3In2Ge", "space_group": "Cmcm", "share_of_atoms": 0.75, "formation_energy_eV_per_atom": -0.612, "structure_is_by_analogy": true}, {"formula": "PtGe", "space_group": "Pnma", "share_of_atoms": 0.25, "formation_energy_eV_per_atom": -0.471, "structure_is_from": "the Materials Project"}], "energy_above_that_mixture_meV_per_atom": 1}, "notes_on_the_results": {"notes": ["DFT reaches this structure both by itself and after a learned potential has taken the relaxation's first steps. No distortion of lower symmetry was looked for, except any that an order of spins or orbitals brings, so the crystal may be unstable against one.", "The crystal's relaxation began in space group P2_1/m with 8 atoms in the primitive cell, and ended within 0.03 Å of the higher symmetry of space group Pmmn.", "Another structure of this formula, one from Alexandria in space group P2_1/m, lies 1 meV per atom above the crystal, which counts as a tie, and has nearly the same volume.", "No lower state came from starting with parallel spins."]}, "run_times": {"relaxation_and_ground_state": ["The learned potential PET-MAD, first guess at the structure, which DFT may not use (8 atoms): 15 s on 4 vCPUs (AMD EPYC).", "Our DFT code, r²SCAN single point, 5 runs (8 atoms): from 14 s (72 k-points, spin-polarised) to 24 s (210 k-points, spin-polarised, light settings) on 4 vCPUs, summing to 85 s.", "Our DFT code, r²SCAN relaxation, 3 runs (8 atoms): from 16 s (240 k-points, 7 steps) to 26 s (630 k-points, 6 steps) on 16 vCPUs (AMD EPYC), summing to 63 s.", "Our DFT code, r²SCAN relaxation (8 atoms, 90 k-points, 7 steps): 22 s on 4 vCPUs (AMD EPYC).", "Our DFT code, r²SCAN single point with band energies (8 atoms, 280 k-points, bands at 407 k-points): 15 s on 16 vCPUs (AMD EPYC).", "Our DFT code, r²SCAN single point with density of states (8 atoms, 144 k-points, 1,152-point k-mesh for the density of states): 8 s on 16 vCPUs (AMD EPYC).", "Our DFT code, r²SCAN+SOC single point with density of states (8 atoms, 144 k-points, 1,152-point k-mesh for the density of states): 42 s on 16 vCPUs (AMD EPYC).", "Together these used 42 vCPU-minutes."]}}